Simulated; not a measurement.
{"formula": "MgHgSe2", "space_group": "Pmn2_1", "property": "lattice thermal conductivity", "of": {"temperature_K": 600}, "method": {"name": "the phonons' Boltzmann equation with three-phonon, four-phonon and isotope scattering, and wave-like tunnelling between branches, on forces from r²SCAN+rVV10", "program": "The DFT code, phono3py 4.13 and FourPhonon 1.3, with our own scripts for the force constants", "known_error": "In our tests near 300 K, some in PBEsol, crystals that were too anharmonic for this method or had imaginary modes came out at 0.3 to 4 times the measured value."}, "notes": ["Mg and Hg are ordered here on sites with like surroundings, over which a real sample may mix them at random. The conductivity is the ordered model's. Scattering by disorder is left out, so the disordered alloy's may be several times lower, above all where it mixes unlike masses.", "An element's sites are numbered in the order in which the structure lists them.", "Wavevectors q are in the reciprocal axes of the conventional cell.", "The values leave out spin–orbit coupling.", "The remaining notes are on the crystal's structure and ground state.", "Without spin–orbit coupling, a narrow gap in r²SCAN+rVV10 of a compound of Sb, Te, Hg or Tl can be too wide as well as too narrow."], "caution": "Some of these results are doubtful; see the notes after them.", "values": {"conductivity_W_per_m_K": null}, "structure": {"cell": {"a": 4.28, "b": 8.49, "c": 6.04}, "sites": [["Mg", "2a", 0, 0.1226, 0], ["Hg", "2a", 0, 0.6329, 0.0058], ["Se", "2a", 0, 0.3696, 0.2439], ["Se", "2a", 0, 0.8865, 0.266]], "relaxed_in": "r²SCAN+rVV10", "starting_structure": "a calculated one from the Alexandria database"}, "ground_state": {"method": "r²SCAN+rVV10", "program": "dft", "energy_above_hull_meV_per_atom": 35, "magnetic_order": "none"}, "notes_on_the_results": {"notes": ["The conductivity isn't settled, since in displacements as large as thermal motion's at 600 K the cubic forces are 36.2% of the harmonic ones, and we trust force constants of the lattice at rest only up to 30%. The fitted force constants give no imaginary phonon.", "Its phonons' widths are on average 16.1% of their frequencies, counting none as over 100%, where we trust this perturbation theory only up to 8%. Without four-phonon scattering, whose calculated rates are unsure once they are so high, the mean width would be 6.8%. The solution itself came to 0.39 W/(m K), as a mean over directions. That and the figures below may be far off, and count as no values. In our tests, crystals that were too anharmonic mostly came out at 0.4 to 0.9 times their measured conductivities, but CuI at 4 times. The force constants were fitted to the forces in 178 randomly displaced supercells, with Born charges found by perturbation theory with r²SCAN.", "By direction, the solution came to 0.54 W/(m K) along a, 0.27 along b and 0.35 along c.", "The heat capacity is 1.49 MJ/(m³ K). In displacements as large as classical thermal motion's, the cubic forces are 36% of the harmonic ones. The strongest bonds set that figure, which says little of a loosely held atom. Over all the modes, most of which carry little heat, the phonons' widths are on average 16.1% of their frequencies, and would be 6.8% without four-phonon scattering. Four-phonon collisions make 50% of the scattering of those that carry the heat.", "Half of the heat is carried by phonons below 62 cm⁻¹, and nine tenths below 101, in a spectrum that reaches 314 and whose widest gap runs from 179 to 270. Half is carried by free paths of over 2.5 nm, in modes that hold 2.3% of the heat capacity. Half is carried by phonons that are faster than 1.5 km/s, and half by those that live longer than 1.5 ps. These medians follow whichever modes still carry the heat, so more scattering can raise them. Those figures are of the mean over directions. In the worst one, half of the heat is carried by modes that hold 0.47% of the heat capacity, and the carriers' velocities have a median component that way of 0.87 km/s, and their lifetimes a median of 1.7 ps. In the best, those are 1.9%, 1.4 km/s and 1.4 ps.", "By frequency, in steps of 20 cm⁻¹ from zero, the shares of the heat are 28, 8, 13, 23, 17, 5 and 1%, with 5% above 140. By branch, counted from the lowest at each wavevector, the first 6 carry 11, 16, 3, 3, 5 and 5%, and the other 18 together 57%.", "These are the 8 modes with the largest shares of the heat on this mesh of 1,485 wavevectors, each with its number of equivalent wavevectors, its frequency, speed and lifetime, and their joint share: branch 2 at q = (0, 0, 1/11), ×2, 9 cm⁻¹, 1.6 km/s, 49 ps, 2.9%; branch 2 at q = (1/15, 0, 0), ×2, 10 cm⁻¹, 1.9 km/s, 31 ps, 2.5%; branch 2 at q = (0, 1/9, 0), ×2, 9 cm⁻¹, 2.1 km/s, 32 ps, 2.4%; branch 2 at q = (0, 1/9, 1/11), ×4, 10 cm⁻¹, 1.4 km/s, 24 ps, 1.7%; branch 2 at q = (1/15, 0, 1/11), ×4, 11 cm⁻¹, 1.5 km/s, 20 ps, 1.7%; branch 1 at q = (0, 1/9, 1/11), ×4, 9 cm⁻¹, 1.6 km/s, 18 ps, 1.6%; branch 2 at q = (1/15, 1/9, 0), ×4, 11 cm⁻¹, 1.4 km/s, 19 ps, 1.4%; branch 2 at q = (1/15, 1/9, 1/11), ×8, 17 cm⁻¹, 1.7 km/s, 5.9 ps, 1.1%. The modes nearest Γ also stand for the longer waves that the mesh misses, so their shares, and those of the lowest frequencies, depend on the mesh. The four-phonon rates are sampled at random, so the lifetime and share of a mode that is scattered mostly that way can be far off.", "It would be 117% higher without four-phonon scattering, the same with one isotope of each element, and the same by relaxation times, which treat every collision as resisting the flow. The rise without four-phonon scattering is more than those collisions' share suggests, partly since it rests on modes with little other scattering, which are sampled coarsely. Tunnelling between modes gives 41% of it, or 0.16 W/(m K), which is left out of the shares of the heat above. Our own correction for the longest sound waves, which phono3py's mesh samples poorly, gives 5% of the conductivity. In grains of 100 nm, whose walls scatter every phonon, it is 0.37 W/(m K), or 95% as much. That includes 0.16 W/(m K) of tunnelling, which was calculated again with the walls' scattering added to the modes' widths. Of the heat in those grains, tunnelling aside, half is carried below 66 cm⁻¹ and nine tenths below 103, and the lowest three branches carry 25%. With tunnelling, the conductivity within such a grain is 0.52 W/(m K) along a, 0.25 along b and 0.33 along c. Tunnelling isn't calculated again for the mean values without four-phonon scattering and with one isotope of each element, but is held at 0.16 W/(m K).", "By the fitted force constants, the lowest optical mode at Γ is 17 cm⁻¹, moving the atoms mostly along a, with 85% of its kinetic energy on Hg and 15% on Se (15% on Se1); and the lowest mode of the waves that double the cell, at q = (0, 1/2, 0), is 16 cm⁻¹, moving the atoms mostly along a, with 82% of its kinetic energy on Hg and 17% on Se (15% on Se1). Under 40 cm⁻¹ the fit can be off by tens of cm⁻¹, and can hide a weak instability. A mode can be low because its atoms are heavy, so these shares needn't show which atom is held most loosely.", "At 600 K its phonons are strongly damped. Heat then also shifts their frequencies, which is left out, and can change the value by a third or more.", "Its harmonic spectrum, by frozen waves, leaves it unsettled whether any mode is imaginary."]}, "run_times": {"this_property": ["Drawing of randomly displaced supercells: 2 s on 4 vCPUs (AMD EPYC).", "r²SCAN+rVV10 single point, 176 runs: from 12 s (24 atoms, 12 k-points) to 3.1 min (40 atoms, 8 k-points) on 4 vCPUs, summing to 1.8 h.", "r²SCAN+rVV10 single point (40 atoms, 24 k-points): 4 s on one H100 GPU.", "r²SCAN+rVV10 single point, 5 runs: from 8 s to 15 s (both of those: 40 atoms, 6 k-points) on 16 vCPUs (AMD EPYC), summing to 55 s.", "r²SCAN DFPT permittivity and Born charges with their ground state (8 atoms, 108 k-points, 256-point k-mesh for the density and further k-points of its own for the field's response): 4.6 min on 4 vCPUs (Intel Xeon Platinum 8488C).", "phono3py and FourPhonon, phonon Boltzmann transport with three-phonon scattering and randomly sampled four-phonon processes, after a fit of force constants to given forces (8 atoms, 1,485 three-phonon q-points): 4.8 min on 16 vCPUs (AMD EPYC).", "Together these used 9.1 vCPU-hours and 4 s of an H100."]}}